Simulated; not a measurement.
{"formula": "Y3Cu11Si4", "space_group": "P6_3/mmc", "property": "relaxed structure and formation energy", "method": {"name": "r²SCAN", "program": "dft", "known_error": "On alloys and other crystals with few anions or none in our tests, it missed measured formation enthalpies by 0.05 eV per atom and volumes by 1.5% on average. Its competing phases and elements may have used any of our builds. Put on one zero, their energies agreed within 0.13 meV per atom in nine of ten, but about one magnetic run in fifty ended in another state."}, "notes": ["A learned potential took the relaxation's first steps, and DFT finished it. No distortion of lower symmetry was looked for, except any that an order of spins or orbitals brings, so the crystal may be unstable against one.", "The hull is built from a list of measured and predicted phases of these elements, in the same method. Most of those were relaxed by a learned potential and then loosely by DFT, which in a few left the potential's cell as it was.", "In our tests the cohesive energies of 22 transition metals missed by 0.4 eV per atom on average, and a compound carries its elements' errors in proportion.", "The states at the Fermi level are averaged over about 0.1 eV.", "A label such as Cu1 counts that element's sites, in the structure's order.", "The formation energy is relative to hcp Y (ferromagnetic in r²SCAN, unlike the real metal; the moments lower that metal by about 40 meV per Y atom), fcc Cu and diamond Si.", "Our list of phases has no other structure of this formula, so none was compared.", "The relaxed crystal is itself among the listed phases, one from the Materials Project."], "values": {"formation_energy_eV_per_atom": -0.332, "energy_above_hull_meV_per_atom": 89, "cohesive_energy_eV_per_atom": 4.44, "band_gap_eV": 0.0, "states_at_fermi_level_per_eV_per_atom": 0.34, "unenhanced_sommerfeld_coefficient_mJ_per_K2_per_mol_of_atoms": 0.79, "density_g_per_cm3": 6.89, "volume_Å3_per_atom": 14.44, "magnetic_order": "none", "dimensions_of_bonding": 3, "is_polar": false, "nearest_neighbours_Å": {"Cu–Si": 2.35, "Y–Si": 2.88}, "neighbours": {"Y": "5 Si (1 at 2.88 and 4 at 3.09 Å), 10 Cu (6 at 2.94, 2 at 2.98 and 2 at 3.00 Å) and 2 Y at 3.39 Å", "Cu1": "3 Si at 2.42 Å, 6 Cu (3 at 2.50 and 3 at 2.73 Å) and 3 Y at 2.98 Å", "Cu2": "2 Si at 2.35 Å, 8 Cu (2 at 2.50, 2 at 2.52 and 4 at 2.67 Å) and 2 Y at 2.94 Å", "Cu3": "3 Si (1 at 2.58 and 2 at 2.66 Å), 6 Cu at 2.67 to 2.73 Å and 3 Y (2 at 2.94 and 1 at 3.00 Å)", "Si1": "6 Cu at 2.58 Å and 3 Y at 2.88 Å", "Si2": "8 Cu (2 at 2.35, 2 at 2.42 and 4 at 2.66 Å) and 4 Y at 3.09 Å [icosahedron]"}, "lowest_mixture_of_other_formulas": [{"formula": "Cu", "share_of_atoms": 0.389}, {"formula": "YCuSi", "space_group": "P6_3/mmc", "share_of_atoms": 0.333, "formation_energy_eV_per_atom": -0.736, "structure_is_from": "the Materials Project"}, {"formula": "YCu2Si2", "space_group": "I4/mmm", "share_of_atoms": 0.278, "formation_energy_eV_per_atom": -0.632, "structure_is_from": "the Materials Project"}], "energy_above_that_mixture_meV_per_atom": 89}, "structure": {"cell": {"a": 8.376, "c": 8.556}, "sites": [["Y", "6h", 0.1983, 0.3966, 0.25], ["Cu", "4f", "1/3", "2/3", 0.5118], ["Cu", "6h", 0.5665, 0.133, 0.25], ["Cu", "12k", 0.1509, 0.3018, 0.5912], ["Si", "2b", 0, 0, 0.25], ["Si", "6g", 0.5, 0, 0]], "relaxed_in": "r²SCAN", "before_relaxation": {"source": "a calculated one from the Materials Cloud three-dimensional crystals database, as copied in the data set Massive Atomic Diversity", "space_group": "P6_3/mmc", "cell": {"a": 8.316, "c": 8.503}, "sites": [["Y", "6h", 0.1986, 0.3972, 0.25], ["Cu", "4f", "1/3", "2/3", 0.5107], ["Cu", "6h", 0.5662, 0.1324, 0.25], ["Cu", "12k", 0.1502, 0.3004, 0.5906], ["Si", "2b", 0, 0, 0.25], ["Si", "6g", 0.5, 0, 0]]}}, "notes_on_the_results": {"notes": ["No lower state came from starting with parallel spins."]}, "run_times": {"relaxation_and_ground_state": ["The learned potential PET-MAD, first guess at the structure, which DFT may not use (36 atoms): 13 s on 4 vCPUs (Intel Xeon).", "r²SCAN single point (36 atoms, 3×3×3 k-mesh, spin-polarised): 70 s on 4 vCPUs (AMD EPYC).", "r²SCAN single point, 4 runs (36 atoms): from 12 s (100 k-points, light settings) to 26 s (6×6×6 k-mesh) on 16 vCPUs (AMD EPYC), summing to 88 s.", "r²SCAN relaxation (36 atoms, 5×5×5 k-mesh, 5 steps): 22 s on 16 vCPUs (AMD EPYC).", "r²SCAN single point with band energies (36 atoms, 5×5×5 k-mesh, bands at 58 k-points): 33 s on 16 vCPUs (AMD EPYC).", "Together these used 44 vCPU-minutes."]}}